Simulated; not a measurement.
{"formula": "La3Zn3SbSi2O14", "space_group": "P321", "property": "lattice thermal conductivity", "of": {"temperature_K": 300}, "method": {"name": "harmonic phonons by finite displacements in r²SCAN", "program": "Our DFT code for the forces and phonopy 4.13 for the interpolation, with our own scripts for the force constants and sums", "known_error": "In our tests of r²SCAN, 11 of 136 crystals with a measured structure had an imaginary mode, and in 7 crystals whose lowest mode was at 20i to 73i cm⁻¹, VASP's lay within 9 cm⁻¹ of it."}, "notes": ["The values leave out spin–orbit coupling.", "The remaining notes are on the crystal's structure and ground state.", "The gap in r²SCAN is typically 20 to 30% too narrow, by our tests."], "caution": "Some of these results are doubtful; see the notes after them.", "values": {"conductivity_W_per_m_K": null}, "structure": {"cell": {"a": 8.27, "c": 5.162}, "sites": [["La", "3e", 0.4244, 0, 0], ["Zn", "3f", 0.7575, 0, 0.5], ["Sb", "1a", 0, 0, 0], ["Si", "2d", "1/3", "2/3", 0.5578], ["O", "2d", "1/3", "2/3", 0.243], ["O", "6g", 0.0876, 0.2271, 0.2176], ["O", "6g", 0.1618, 0.682, 0.691]], "relaxed_in": "r²SCAN", "starting_structure": "a calculated one from the Open Quantum Materials Database"}, "ground_state": {"method": "r²SCAN", "program": "our DFT code", "energy_above_hull_meV_per_atom": 2, "magnetic_order": "none"}, "notes_on_the_results": {"notes": ["No conductivity was calculated, since the Boltzmann equation needs every phonon to be real.", "There are imaginary modes at 1 of the 4 wavevectors that were calculated. The lowest calculated mode is 47i cm⁻¹ at Γ. It has 76% of its kinetic energy on O and 20% on La. O moves furthest. So the crystal would distort at 0 K, unless zero-point motion prevents it. Heat can make such a structure stable, which harmonic phonons can't show."]}, "run_times": {"this_property": ["Our DFT code, r²SCAN single point (23 atoms, 72 k-points): 20 s on 4 vCPUs (AMD EPYC).", "Our DFT code, r²SCAN single point, 109 runs: from 12 s (23 atoms, 72 k-points) to 76 s (46 atoms, 36 k-points) on 16 vCPUs, summing to 44 min.", "Our DFT code, r²SCAN DFPT permittivity and Born charges with their ground state (23 atoms, 36 k-points, further k-points of its own for the field's response): 19 s on 16 vCPUs (AMD EPYC).", "phonopy, phonon spectrum and thermal properties from given force constants (23 atoms): 8 s on 4 vCPUs (AMD EPYC).", "phonopy, phonon density of states from given force constants (23 atoms): 5 s on 4 vCPUs (AMD EPYC).", "Together these used 12 vCPU-hours."]}}